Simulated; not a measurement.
{"formula": "SrLaAgTe3", "space_group": "P2_1/m", "property": "Bader charges", "method": {"name": "r²SCAN+rVV10, with Bader's analysis of the density", "program": "our DFT code", "known_error": "In our tests on over 100 crystals, our DFT code's and VASP's mean charges of an element differed by 0.01 e in the median, and by about 0.3 e at most, in perchlorates, where our DFT code's match a calculation with all the electrons."}, "notes": ["Sites are numbered by element in the order of the structure's list, and are given only where an element's atoms differ by 0.05 e or more.", "A Bader charge is not an oxidation state: in a salt it's usually smaller, and in an alloy it also counts how the atoms share the space.", "Our own script averages the atoms' charges, and gives any maximum of the density on a bond between two like atoms of a non-metal or metalloid to those atoms.", "The values leave out spin–orbit coupling.", "The remaining notes are on the crystal's structure and ground state.", "r²SCAN+rVV10 puts Cu's and Ag's filled d levels too high, so such a compound's gap is typically 0.6 to 1.1 eV too narrow, and can close.", "With spin–orbit coupling a gap in r²SCAN+rVV10 is usually too narrow, so it needn't be nearer the real one than the gap without."], "caution": "The crystal's structure or ground state is in some doubt; see the notes after the results.", "structure": {"cell": {"a": 9.247, "b": 4.5, "c": 9.975, "beta": 102.93}, "sites": [["Ag", "2e", 0.0811, 0.25, 0.0774], ["Sr", "2e", 0.1874, 0.25, 0.7402], ["La", "2e", 0.6767, 0.25, 0.6704], ["Te", "2e", 0.0883, 0.25, 0.3659], ["Te", "2e", 0.5722, 0.25, 0.3354], ["Te", "2e", 0.7572, 0.25, 0.9958]], "relaxed_in": "r²SCAN+rVV10", "starting_structure": "a calculated one from the Open Quantum Materials Database"}, "values": {"mean_charges_e": {"Ag": 0.03, "Sr": 1.5, "La": 1.73, "Te": -1.09}, "charges_of_unlike_sites_e": {"Te1": -1.15, "Te2": -1.27, "Te3": -0.84}, "mean_basin_volumes_Å3": {"Ag": 21.9, "Sr": 20.9, "La": 23.1, "Te": 45.4}}, "ground_state": {"method": "r²SCAN+rVV10", "program": "our DFT code", "energy_above_hull_meV_per_atom": 26, "magnetic_order": "none"}, "notes_on_the_results": {"notes": ["The remaining notes are on the crystal's structure and ground state.", "The crystal's relaxation moved far from the starting structure."]}, "run_times": {"this_property": ["Our DFT code, r²SCAN+rVV10 single point with Bader charges (12 atoms, 100 k-points): 18 s on 16 vCPUs (AMD EPYC)."]}}